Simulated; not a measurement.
{"formula": "CsAcO2", "space_group": "P6_3/mmc", "property": "spin–orbit splittings at the band edges", "method": {"name": "r²SCAN with spin–orbit coupling", "program": "dft", "known_error": "In our tests on 11 semiconductors with no atom heavier than tellurium, r²SCAN's split-off energies were typically 5% under the measured ones (in Carrier and Wei, arXiv:cond-mat/0403409), while its gaps are usually too narrow, and its spin splittings have had only one test against measurement (Sakano et al., arXiv:1205.3005)."}, "notes": ["The bands, and so the gap, were made self-consistent with spin–orbit coupling, with no atom moved.", "The crystal has an inversion, which with time reversal keeps every level twofold, so no band's spins are split.", "The remaining notes are on the crystal's structure and ground state.", "The gap in r²SCAN is typically 20 to 30% too narrow, by our tests.", "With spin–orbit coupling a gap in r²SCAN is usually too narrow, so it needn't be nearer the real one than the gap without."], "structure": {"cell": {"a": 3.9, "c": 13.864}, "sites": [["Cs", "2c", "1/3", "2/3", 0.25], ["Ac", "2a", 0, 0, 0], ["O", "4f", "1/3", "2/3", 0.5878]], "relaxed_in": "r²SCAN", "starting_structure": "a guess, made by putting other elements into another crystal's structure, and relaxing or resizing it with learned potentials"}, "values": {"r²SCAN_gap_without_the_coupling_eV": 3.29, "r²SCAN_gap_with_the_coupling_eV": 3.06, "valence_top_at": "M", "conduction_bottom_at": "M", "valence_spin_splitting_meV": 0, "valence_spin_splitting_coefficient_α_eV_Å": 0, "conduction_spin_splitting_meV": 0, "conduction_spin_splitting_coefficient_α_eV_Å": 0}, "ground_state": {"method": "r²SCAN", "program": "dft", "energy_above_hull_meV_per_atom": 0, "magnetic_order": "none"}, "notes_on_the_results": {"notes": ["Without the coupling, the valence edge at M has three levels within 57 meV. With it, the second pair of levels there lies 52 meV lower than the first, and the third 414 meV lower. The closest fit to one threefold level has a split-off energy of 386 meV. That doesn't count as a value, since without the coupling another level lies only 143 meV beyond them, and may be among those pairs.", "Without the coupling, the conduction edge isn't a threefold level that lies clear of the other bands, so it gets no split-off energy."]}, "run_times": {"this_property": ["r²SCAN+SOC single point with band energies (8 atoms, 72 k-points, with a search for the band edges over many further k-points): 75 s on 16 vCPUs (Intel Xeon)."]}}